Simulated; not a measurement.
{"formula": "LiTiO(PO4)", "space_group": "Pnma", "property": "infrared spectrum", "method": {"name": "r²SCAN, from the harmonic vibrations at Γ and the Born charges", "program": "dft", "known_error": "In our tests of r²SCAN on 200 measured infrared and Raman lines of 41 crystals, half of the frequencies were within 1.6% and nine in ten within 7%, soft ones worst, but no intensity was compared with a measurement."}, "notes": ["By symmetry, the optical modes are 13Ag + 8B1g + 13B2g + 8B3g, seen in Raman spectra alone; 15B1u + 10B2u + 15B3u, seen in infrared spectra alone; and 11Au, seen in neither.", "Only a few kinds of bond are examined in naming a mode's motion, so it may also stretch others.", "The lines are at their harmonic, transverse frequencies. Stability away from Γ wasn't calculated. Intensities are areas, averaged over directions and for a mole of the formula as it's written. A relative one has the largest as 100, and is null where symmetry forbids the line. Brackets give the direction of the field that is absorbed. Only the main shares of the kinetic energy are given.", "The remaining notes are on the crystal's structure and ground state.", "In a wide-gap oxide of Ti, V, Nb, Ta, Mo or W, the gap in r²SCAN is typically 0 to 15% below the measured edge of absorption, by our tests."], "caution": "Some of these results are doubtful; see the notes after them.", "values": {"infrared_active_lines": 40, "strongest_line_cm-1": 1023, "its_intensity_km_per_mol": 1715, "total_intensity_km_per_mol": 9274, "highest_polar_longitudinal_frequency_cm-1": 1187, "lines": [{"frequency_cm-1": 103, "symmetry": "B3g", "relative_intensity": null, "raman_active": true, "kinetic_energy": "O 88%"}, {"frequency_cm-1": 107, "symmetry": "Au", "relative_intensity": null, "raman_active": false, "kinetic_energy": "O 66%, Ti 27%"}, {"frequency_cm-1": 135, "symmetry": "B1g", "relative_intensity": null, "raman_active": true, "kinetic_energy": "O 74%, Ti 25%"}, {"frequency_cm-1": 138, "symmetry": "B3g", "relative_intensity": null, "raman_active": true, "kinetic_energy": "O 67%, Ti 22%"}, {"frequency_cm-1": 142, "symmetry": "Ag", "relative_intensity": null, "raman_active": true, "kinetic_energy": "O 52%, Ti 30%, P 18%"}, {"frequency_cm-1": 158, "symmetry": "B1u (∥ c)", "relative_intensity": 0, "raman_active": false, "kinetic_energy": "O 45%, Ti 26%, P 16%"}, {"frequency_cm-1": 162, "symmetry": "B1g", "relative_intensity": null, "raman_active": true, "kinetic_energy": "O 63%, Ti 20%, P 17%"}, {"frequency_cm-1": 163, "symmetry": "Au", "relative_intensity": null, "raman_active": false, "kinetic_energy": "O 43%, Li 38%"}, {"frequency_cm-1": 166, "symmetry": "B3u (∥ a)", "relative_intensity": 0, "raman_active": false, "kinetic_energy": "Ti 47%, O 34%"}, {"frequency_cm-1": 176, "symmetry": "B2g", "relative_intensity": null, "raman_active": true, "kinetic_energy": "O 53%, Ti 31%, P 16%"}, {"frequency_cm-1": 176, "symmetry": "B2u (∥ b)", "relative_intensity": 0, "raman_active": false, "kinetic_energy": "Li 57%, O 42%"}, {"frequency_cm-1": 184, "symmetry": "Ag", "relative_intensity": null, "raman_active": true, "kinetic_energy": "O 52%, Ti 30%, P 18%"}, {"frequency_cm-1": 201, "symmetry": "B3g", "relative_intensity": null, "raman_active": true, "kinetic_energy": "O 66%, Ti 32%"}, {"frequency_cm-1": 205, "symmetry": "B2g", "relative_intensity": null, "raman_active": true, "kinetic_energy": "O 70%, P 27%"}, {"frequency_cm-1": 205, "symmetry": "B1u (∥ c)", "relative_intensity": 0, "raman_active": false, "kinetic_energy": "O 53%, Li 32%"}, {"frequency_cm-1": 215, "symmetry": "B2u (∥ b)", "relative_intensity": 0, "raman_active": false, "kinetic_energy": "Li 57%, O 31%"}, {"frequency_cm-1": 215, "symmetry": "Au", "relative_intensity": null, "raman_active": false, "kinetic_energy": "Li 59%, O 26%"}, {"frequency_cm-1": 224, "symmetry": "B1u (∥ c)", "relative_intensity": 0, "raman_active": false, "kinetic_energy": "O 57%, Li 40%"}, {"frequency_cm-1": 229, "symmetry": "B3u (∥ a)", "relative_intensity": 16, "raman_active": false, "kinetic_energy": "O 58%, Li 20%, Ti 17%"}, {"frequency_cm-1": 232, "symmetry": "Au", "relative_intensity": null, "raman_active": false, "kinetic_energy": "Li 84%"}, {"frequency_cm-1": 238, "symmetry": "Ag", "relative_intensity": null, "raman_active": true, "kinetic_energy": "Ti 54%, O 42%"}, {"frequency_cm-1": 240, "symmetry": "B2u (∥ b)", "relative_intensity": 3, "raman_active": false, "kinetic_energy": "O 69%, Li 27%"}, {"frequency_cm-1": 242, "symmetry": "B1g", "relative_intensity": null, "raman_active": true, "kinetic_energy": "O 89%"}, {"frequency_cm-1": 243, "symmetry": "B3u (∥ a)", "relative_intensity": 0, "raman_active": false, "kinetic_energy": "O 63%, Li 29%"}, {"frequency_cm-1": 247, "symmetry": "B2g", "relative_intensity": null, "raman_active": true, "kinetic_energy": "O 84%"}, {"frequency_cm-1": 261, "symmetry": "B1u (∥ c)", "relative_intensity": 1, "raman_active": false, "kinetic_energy": "Li 59%, Ti 20%"}, {"frequency_cm-1": 266, "symmetry": "B2u (∥ b)", "relative_intensity": 0, "raman_active": false, "kinetic_energy": "Li 54%, O 44%"}, {"frequency_cm-1": 269, "symmetry": "Ag", "relative_intensity": null, "raman_active": true, "kinetic_energy": "O 89%"}, {"frequency_cm-1": 276, "symmetry": "Au", "relative_intensity": null, "raman_active": false, "kinetic_energy": "O 78%"}, {"frequency_cm-1": 284, "symmetry": "B2g", "relative_intensity": null, "raman_active": true, "kinetic_energy": "O 54%, Ti 41%"}, {"frequency_cm-1": 292, "symmetry": "B3u (∥ a)", "relative_intensity": 6, "raman_active": false, "kinetic_energy": "O 45%, Li 34%"}, {"frequency_cm-1": 294, "symmetry": "Ag", "relative_intensity": null, "raman_active": true, "kinetic_energy": "O 55%, P 28%, Ti 17%"}, {"frequency_cm-1": 305, "symmetry": "Au", "relative_intensity": null, "raman_active": false, "kinetic_energy": "O 88%"}, {"frequency_cm-1": 307, "symmetry": "B1u (∥ c)", "relative_intensity": 0, "raman_active": false, "kinetic_energy": "O 83%"}, {"frequency_cm-1": 308, "symmetry": "B3u (∥ a)", "relative_intensity": 6, "raman_active": false, "kinetic_energy": "O 49%, Li 23%, Ti 20%"}, {"frequency_cm-1": 315, "symmetry": "B3u (∥ a)", "relative_intensity": 28, "raman_active": false, "kinetic_energy": "O 42%, Ti 27%, Li 16%"}, {"frequency_cm-1": 318, "symmetry": "B2u (∥ b)", "relative_intensity": 35, "raman_active": false, "kinetic_energy": "O 69%, Ti 18%"}, {"frequency_cm-1": 319, "symmetry": "B3g", "relative_intensity": null, "raman_active": true, "kinetic_energy": "O 93%"}, {"frequency_cm-1": 322, "symmetry": "B1g", "relative_intensity": null, "raman_active": true, "kinetic_energy": "O 80%"}, {"frequency_cm-1": 331, "symmetry": "B3u (∥ a)", "relative_intensity": 0, "raman_active": false, "kinetic_energy": "Li 64%, O 26%"}, {"frequency_cm-1": 343, "symmetry": "B2u (∥ b)", "relative_intensity": 23, "raman_active": false, "kinetic_energy": "O 86%"}, {"frequency_cm-1": 347, "symmetry": "Ag", "relative_intensity": null, "raman_active": true, "kinetic_energy": "O 74%, Ti 25%"}, {"frequency_cm-1": 350, "symmetry": "B2g", "relative_intensity": null, "raman_active": true, "kinetic_energy": "O 64%, Ti 28%"}, {"frequency_cm-1": 365, "symmetry": "Au", "relative_intensity": null, "raman_active": false, "kinetic_energy": "O 75%, Ti 21%"}, {"frequency_cm-1": 366, "symmetry": "B2g", "relative_intensity": null, "raman_active": true, "kinetic_energy": "O 58%, Ti 41%"}, {"frequency_cm-1": 389, "symmetry": "B1u (∥ c)", "relative_intensity": 54, "raman_active": false, "kinetic_energy": "Li 36%, O 36%, Ti 27%"}, {"frequency_cm-1": 392, "symmetry": "B1g", "relative_intensity": null, "raman_active": true, "kinetic_energy": "O 73%, Ti 26%"}, {"frequency_cm-1": 394, "symmetry": "B3g", "relative_intensity": null, "raman_active": true, "kinetic_energy": "O 68%, Ti 30%"}, {"frequency_cm-1": 407, "symmetry": "B1g", "relative_intensity": null, "raman_active": true, "kinetic_energy": "O 100%"}, {"frequency_cm-1": 408, "symmetry": "B2u (∥ b)", "relative_intensity": 16, "raman_active": false, "kinetic_energy": "O 89%"}, {"frequency_cm-1": 415, "symmetry": "Au", "relative_intensity": null, "raman_active": false, "kinetic_energy": "Li 83%"}, {"frequency_cm-1": 421, "symmetry": "B1u (∥ c)", "relative_intensity": 0, "raman_active": false, "kinetic_energy": "O 34%, Ti 34%, Li 30%"}, {"frequency_cm-1": 426, "symmetry": "B2u (∥ b)", "relative_intensity": 6, "raman_active": false, "kinetic_energy": "Li 74%, O 15%"}, {"frequency_cm-1": 432, "symmetry": "B3u (∥ a)", "relative_intensity": 0, "raman_active": false, "kinetic_energy": "Li 64%, O 28%"}, {"frequency_cm-1": 432, "symmetry": "Au", "relative_intensity": null, "raman_active": false, "kinetic_energy": "O 92%"}, {"frequency_cm-1": 433, "symmetry": "B3g", "relative_intensity": null, "raman_active": true, "kinetic_energy": "O 99%"}, {"frequency_cm-1": 448, "symmetry": "Ag", "relative_intensity": null, "raman_active": true, "kinetic_energy": "O 97%"}, {"frequency_cm-1": 451, "symmetry": "B1u (∥ c)", "relative_intensity": 4, "raman_active": false, "kinetic_energy": "O 64%, Li 30%"}, {"frequency_cm-1": 465, "symmetry": "B2g", "relative_intensity": null, "raman_active": true, "kinetic_energy": "O 85%"}, {"frequency_cm-1": 466, "symmetry": "B1u (∥ c)", "relative_intensity": 5, "raman_active": false, "kinetic_energy": "O 42%, Li 40%, Ti 17%"}, {"frequency_cm-1": 505, "symmetry": "B3u (∥ a)", "relative_intensity": 3, "raman_active": false, "kinetic_energy": "O 70%, Li 27%"}, {"frequency_cm-1": 565, "symmetry": "Au", "relative_intensity": null, "raman_active": false, "kinetic_energy": "O 50%, P 27%"}, {"frequency_cm-1": 576, "symmetry": "B2u (∥ b)", "relative_intensity": 0, "raman_active": false, "kinetic_energy": "O 49%, P 30%"}, {"frequency_cm-1": 578, "symmetry": "B3g", "relative_intensity": null, "raman_active": true, "kinetic_energy": "O 61%, P 30%"}, {"frequency_cm-1": 586, "symmetry": "B1g", "relative_intensity": null, "raman_active": true, "kinetic_energy": "O 63%, P 24%"}, {"frequency_cm-1": 600, "symmetry": "Ag", "relative_intensity": null, "raman_active": true, "kinetic_energy": "O 72%, P 23%"}, {"frequency_cm-1": 611, "symmetry": "B3u (∥ a)", "relative_intensity": 1, "raman_active": false, "kinetic_energy": "O 58%, P 33%"}, {"frequency_cm-1": 618, "symmetry": "B1u (∥ c)", "relative_intensity": 1, "raman_active": false, "kinetic_energy": "O 68%, P 25%"}, {"frequency_cm-1": 619, "symmetry": "Ag", "relative_intensity": null, "raman_active": true, "kinetic_energy": "O 61%, P 29%"}, {"frequency_cm-1": 620, "symmetry": "B3u (∥ a)", "relative_intensity": 2, "raman_active": false, "kinetic_energy": "O 72%, P 21%"}, {"frequency_cm-1": 625, "symmetry": "B1u (∥ c)", "relative_intensity": 0, "raman_active": false, "kinetic_energy": "O 65%, P 31%"}, {"frequency_cm-1": 627, "symmetry": "B2g", "relative_intensity": null, "raman_active": true, "kinetic_energy": "O 69%, P 30%"}, {"frequency_cm-1": 638, "symmetry": "B2g", "relative_intensity": null, "raman_active": true, "kinetic_energy": "O 68%, P 21%"}, {"frequency_cm-1": 732, "symmetry": "Ag", "relative_intensity": null, "raman_active": true, "kinetic_energy": "O 82%, Ti 16%"}, {"frequency_cm-1": 732, "symmetry": "B3u (∥ a)", "relative_intensity": 94, "raman_active": false, "kinetic_energy": "O 80%, Ti 17%"}, {"frequency_cm-1": 874, "symmetry": "B2g", "relative_intensity": null, "raman_active": true, "kinetic_energy": "O 70%, Ti 22%"}, {"frequency_cm-1": 875, "symmetry": "B1u (∥ c)", "relative_intensity": 0, "raman_active": false, "kinetic_energy": "O 70%, Ti 25%"}, {"frequency_cm-1": 981, "symmetry": "B3u (∥ a)", "relative_intensity": 35, "raman_active": false, "kinetic_energy": "O 71%, P 28%", "motion": "stretches P–O"}, {"frequency_cm-1": 987, "symmetry": "Ag", "relative_intensity": null, "raman_active": true, "kinetic_energy": "O 63%, P 36%", "motion": "stretches P–O"}, {"frequency_cm-1": 991, "symmetry": "B1u (∥ c)", "relative_intensity": 50, "raman_active": false, "kinetic_energy": "O 67%, P 32%", "motion": "stretches P–O"}, {"frequency_cm-1": 1007, "symmetry": "Ag", "relative_intensity": null, "raman_active": true, "kinetic_energy": "O 63%, P 37%", "motion": "stretches P–O"}, {"frequency_cm-1": 1008, "symmetry": "B2g", "relative_intensity": null, "raman_active": true, "kinetic_energy": "O 93%", "motion": "stretches P–O"}, {"frequency_cm-1": 1016, "symmetry": "B2g", "relative_intensity": null, "raman_active": true, "kinetic_energy": "O 61%, P 38%", "motion": "stretches P–O"}, {"frequency_cm-1": 1021, "symmetry": "Au", "relative_intensity": null, "raman_active": false, "kinetic_energy": "O 59%, P 41%", "motion": "stretches P–O"}, {"frequency_cm-1": 1023, "symmetry": "B2u (∥ b)", "relative_intensity": 100, "raman_active": false, "kinetic_energy": "O 58%, P 41%", "motion": "stretches P–O"}, {"frequency_cm-1": 1023, "symmetry": "B3g", "relative_intensity": null, "raman_active": true, "kinetic_energy": "O 59%, P 41%", "motion": "stretches P–O"}, {"frequency_cm-1": 1033, "symmetry": "B1g", "relative_intensity": null, "raman_active": true, "kinetic_energy": "O 57%, P 42%", "motion": "stretches P–O"}, {"frequency_cm-1": 1037, "symmetry": "B1u (∥ c)", "relative_intensity": 4, "raman_active": false, "kinetic_energy": "O 88%", "motion": "stretches P–O"}, {"frequency_cm-1": 1038, "symmetry": "B3u (∥ a)", "relative_intensity": 17, "raman_active": false, "kinetic_energy": "O 91%", "motion": "stretches P–O"}, {"frequency_cm-1": 1043, "symmetry": "Ag", "relative_intensity": null, "raman_active": true, "kinetic_energy": "O 97%", "motion": "stretches P–O"}, {"frequency_cm-1": 1112, "symmetry": "B2g", "relative_intensity": null, "raman_active": true, "kinetic_energy": "O 70%, P 28%", "motion": "stretches P–O"}, {"frequency_cm-1": 1113, "symmetry": "B1u (∥ c)", "relative_intensity": 24, "raman_active": false, "kinetic_energy": "O 68%, P 31%", "motion": "stretches P–O"}, {"frequency_cm-1": 1142, "symmetry": "B3u (∥ a)", "relative_intensity": 1, "raman_active": false, "kinetic_energy": "O 65%, P 34%", "motion": "stretches P–O"}]}, "structure": {"cell": {"a": 7.377, "b": 6.385, "c": 7.244}, "sites": [["Li", "4a", 0, 0, 0], ["Ti", "4c", 0.1654, 0.25, 0.2796], ["P", "4c", 0.374, 0.25, 0.8714], ["O", "4c", 0.0489, 0.25, 0.5141], ["O", "4c", 0.206, 0.25, 0.9984], ["O", "4c", 0.3889, 0.25, 0.3456], ["O", "8d", 0.1282, 0.5563, 0.2464]], "relaxed_in": "r²SCAN", "starting_structure": "a measured one from the Crystallography Open Database"}, "ground_state": {"method": "r²SCAN", "program": "dft", "energy_above_hull_meV_per_atom": 0, "magnetic_order": "none"}, "notes_on_the_results": {"notes": ["The second strongest line, at 732 cm⁻¹, is 94% as strong as the strongest, so a small error could make them change places.", "The Born charges, as means over directions and each element's atoms, are 1.20 for Li, 4.87 for Ti, 4.36 for P and −2.09 for O. A line's dipole needn't follow from the mean Born charges, since their principal values run from 3.89 to 5.97 for Ti and from −4.26 to −1.08 for O."]}, "run_times": {"this_property": ["r²SCAN DFPT Γ-point phonons, permittivity and Born charges with their ground state (32 atoms, 36 k-points, further k-points of its own for the field's response): 75 s on 16 vCPUs (AMD EPYC)."]}}